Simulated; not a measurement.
{"material": "amorphous SiO₂/largely crystalline HfO₂ with an oxide layer of 50% Ta and 50% Y, at 3.6×10¹⁴ cations/cm²", "family": "thinner and thicker dipole layers between amorphous silica and largely crystalline hafnia", "design": {"dopant": "Y", "codopant": "Ta", "share": 50, "cations": 4}, "added_cations_1e14_per_cm2": {"Ta": 1.81, "Y": 1.81}, "method": "Learned potentials made this structure. NEP89 quenched the two films, and PET-MAD relaxed them, and then, with every mass set to 25 u, melted the middle of the stack at 5000 K, held it at 3200 K for 4.5 ps, cooled it to 1400 K in 9 ps and then to 100 K, and relaxed it. r²SCAN at 500 eV (PAW, Γ point, dipole correction) then relaxed it for up to 12 steps, towards 0.12 eV/Å. Atoms tagged 0 stayed where the potentials put them, and those tagged 2 moved as one body. The undoped stacks' and crystalline oxides' values were calculated beforehand in the DFT code, with the same PAW files. A threshold shift is the vacuum step of a blank, which is the same stack with a layer of HfO₂, less this stack's. The blank's layer has as many cations as this one. What HSE06 adds to the blank is taken from a blank with eight. No cell was tested for whether bonds still join the silica to the hafnia.", "check_against_measurements": "At this dose the method failed its check. With La, Al and Y, mean shifts from the blank were 0.165 V off, where predicting no shift gives 0.166, though the three came out in the measured order. From the stack with no layer, which wasn't the check's zero, they were 0.05 V off. The measured values were interpolated or scaled from other doses, and the other elements and quantities are unchecked at this one. Measured with Ta alone, in other stacks: about +0.1 V from a cap of unknown dose (Sato et al., VLSI Symposium 2008). Measured with Y alone, in other stacks: −0.14 V for 0.1 nm of its oxide, and −0.22 V for 0.7 nm (Zheng et al., IEEE Transactions on Electron Devices, 2022).", "limits": "There is no silicon channel, gate metal or fixed charge, and the layer was put at the interface by hand. The potentials have no explicit long-range electrostatics. PET-MAD's energies favour large dipoles more than r²SCAN's do, so it probably exaggerates differences between layers. The slab's free faces can set its gap. The melt's height is fixed by an assumed volume for each oxide, which the added thickness mostly repeats.", "note": "This is one small glass. Its step scatters from glass to glass by 0.6 to 1.2 V, depending on the layer, so only the mean of many is a prediction. A state's shares are as the DFT code divides it among the atoms, and another division would give other shares.", "zero_of_the_shifts": "The blank only adds HfO₂ to HfO₂, which should shift nothing, yet its vacuum step lies 0.21 ± 0.05 V from that of the stack with no layer, for an unknown cause. So the zero of these shifts is unsure by about that much, and those from the blank were mostly more negative than the measured ones. This layer's mean shift is negative from the blank and positive from the stack with no layer, so the calculation doesn't show which way it moves a threshold.", "threshold_shift_of_all_cells_V": {"mean": -0.13, "standard_error": 0.082, "cells": 127, "mean_from_the_stack_with_no_layer": 0.084}, "r2SCAN": {"vacuum_step_hafnia_less_silica_eV": -0.668, "slab_gap_eV": 3.358, "highest_filled_state_shares": {"Si": 0.0, "O": 0.95, "Hf": 0.05, "Y": 0.0, "Ta": 0.0}, "lowest_empty_state_shares": {"Si": 0.0, "O": 0.44, "Hf": 0.51, "Y": 0.03, "Ta": 0.01}, "threshold_shift_V": -1.272, "largest_force_left_eV_per_angstrom": 0.081, "dopants": {"Ta": {"effective_coordination_number": 5.53, "oxygen_bond_angstrom": 1.959, "share_of_its_oxygens_on_Si": 0.36, "share_of_its_oxygens_on_Hf": 0.64}, "Y": {"effective_coordination_number": 4.31, "oxygen_bond_angstrom": 2.244, "share_of_its_oxygens_on_Si": 0.62, "share_of_its_oxygens_on_Hf": 0.75}}, "Si_O_Si_bridges": 42, "oxygens_on_one_Si": 12, "O_O_bonds": 0}, "structure_from_the_learned_potentials": {"cell_angstrom": [10.5, 10.5, 28.0], "elements": "Si O O Si O O O O O O O O O O Si O O O O Si O Si O Si O O O Si O O Si O Si Si O O O O O Si O O Si Si Si Si Si O O O O O O Si Si O O O Si Si Si Si O O O O O O Si Si O O O O O Hf O O Hf Hf O O O Hf Hf O Hf O Hf O O Hf O O O O O O O O O O Hf Hf O Hf O Hf Hf Hf O O Hf O O O O O O O O Hf O O O O O O Hf O O Hf O Hf Hf O Hf O Hf Hf Hf O O O O Y O O O O O Ta O Y Ta O", "tags": "011000001100101101111111010100100110011011101011111001101100001100000110122221121212221222111222221221211121111121112211121121211222111122212122111111111111", "positions_angstrom": [[5.218, 5.362, 7.928], [1.12, 6.413, 11.747], [7.367, 6.441, 9.246], [4.324, 3.213, 6.039], [1.137, 1.319, 5.855], [6.629, 0.207, 6.057], [0.399, 10.289, 8.009], [4.559, 6.758, 7.369], [1.379, 4.962, 9.446], [0.616, 0.324, 14.512], [2.836, 3.386, 5.397], [2.194, 7.564, 6.585], [0.815, 7.842, 9.714], [7.838, 1.337, 8.175], [1.08, 3.357, 9.091], [9.607, 5.809, 10.043], [4.456, 1.588, 6.168], [9.299, 9.469, 9.88], [5.358, 7.022, 11.228], [8.637, 1.697, 12.044], [5.156, 5.215, 9.513], [4.144, 10.071, 9.318], [3.109, 0.703, 9.753], [6.688, 4.001, 12.604], [0.028, 6.51, 5.436], [8.177, 0.148, 12.135], [10.154, 7.907, 7.59], [0.652, 6.256, 10.172], [5.563, 3.87, 5.163], [4.366, 4.037, 7.462], [9.968, 1.46, 14.469], [4.326, 9.26, 6.216], [7.028, 4.199, 5.865], [8.582, 5.376, 8.847], [9.408, 8.537, 12.527], [3.38, 8.829, 8.581], [7.637, 2.713, 6.073], [4.839, 9.57, 10.705], [5.186, 3.467, 12.478], [1.472, 2.885, 6.134], [5.729, 8.807, 13.176], [7.246, 8.581, 11.015], [5.746, 8.559, 11.557], [0.607, 7.782, 6.267], [1.904, 5.795, 13.058], [0.201, 0.11, 6.388], [8.628, 9.299, 11.336], [7.049, 5.001, 11.401], [9.947, 1.993, 12.938], [7.504, 2.632, 12.624], [2.896, 9.62, 13.998], [1.792, 2.91, 7.725], [9.182, 0.542, 6.076], [6.274, 5.97, 10.39], [8.622, 2.482, 9.044], [9.522, 5.233, 7.486], [7.873, 3.913, 9.082], [1.425, 2.484, 10.399], [10.381, 8.952, 8.822], [7.81, 1.194, 6.573], [5.103, 0.162, 6.609], [3.623, 8.076, 7.156], [10.093, 2.913, 8.59], [8.859, 1.911, 10.504], [5.194, 0.178, 8.217], [0.514, 9.245, 5.552], [6.644, 5.122, 7.16], [0.252, 3.848, 5.66], [9.777, 5.136, 5.899], [2.156, 1.145, 10.998], [9.922, 2.656, 15.566], [8.309, 4.967, 5.177], [0.045, 4.662, 19.184], [5.42, 8.526, 21.012], [5.421, 5.807, 20.828], [1.924, 7.062, 22.41], [1.922, 5.808, 20.828], [2.844, 1.431, 17.269], [8.971, 5.747, 18.439], [5.418, 1.806, 22.401], [7.024, 9.624, 19.22], [3.668, 0.513, 22.766], [3.733, 9.719, 19.04], [7.169, 9.644, 21.298], [0.17, 4.399, 21.316], [1.918, 3.281, 21.019], [4.307, 8.19, 14.483], [7.167, 2.954, 22.835], [8.917, 1.806, 22.404], [8.92, 3.285, 21.023], [10.199, 8.237, 15.123], [1.885, 5.32, 18.556], [4.224, 1.553, 14.862], [7.169, 8.208, 22.832], [1.914, 0.558, 20.815], [8.924, 5.812, 20.834], [8.917, 0.559, 20.815], [1.922, 8.528, 21.012], [1.569, 9.674, 16.829], [0.168, 2.953, 22.837], [5.418, 0.555, 20.814], [2.732, 4.494, 12.663], [3.67, 4.396, 21.308], [2.071, 0.105, 18.575], [2.105, 7.106, 17.843], [5.456, 5.742, 18.783], [3.672, 8.21, 22.831], [2.477, 0.509, 15.352], [0.5, 7.823, 16.895], [7.457, 1.33, 16.431], [4.43, 4.093, 14.945], [7.754, 5.626, 16.715], [5.421, 7.06, 22.411], [0.07, 5.691, 16.918], [0.866, 5.369, 14.213], [5.543, 7.529, 18.1], [7.167, 0.512, 22.771], [3.673, 5.765, 22.783], [7.092, 4.845, 13.914], [0.25, 9.835, 19.133], [5.629, 1.123, 17.335], [3.671, 9.645, 21.294], [5.203, 4.548, 17.222], [2.325, 4.076, 17.03], [7.171, 5.765, 22.788], [2.733, 7.103, 13.596], [8.921, 8.531, 21.02], [8.785, 1.219, 17.828], [4.447, 2.72, 16.554], [5.42, 3.28, 21.016], [0.178, 5.766, 22.791], [1.917, 1.806, 22.402], [7.466, 9.658, 16.646], [5.431, 9.491, 17.84], [8.796, 9.898, 18.524], [7.257, 4.907, 19.169], [0.172, 9.646, 21.296], [0.165, 0.511, 22.771], [8.923, 7.063, 22.416], [0.855, 4.076, 15.681], [7.17, 4.399, 21.313], [3.061, 1.664, 12.256], [3.668, 2.954, 22.832], [0.175, 8.209, 22.83], [1.988, 2.634, 14.727], [1.086, 8.913, 12.98], [3.695, 4.792, 19.247], [9.361, 7.775, 18.09], [8.549, 0.644, 14.773], [6.594, 3.02, 15.868], [1.244, 10.409, 11.478], [3.638, 3.014, 13.479], [5.505, 6.728, 15.2], [8.289, 8.955, 14.563], [6.322, 5.061, 15.634], [4.42, 9.327, 16.093]]}, "structure_after_r2SCAN": {"cell_angstrom": [10.5, 10.5, 28.0], "elements": "Si O O Si O O O O O O O O O O Si O O O O Si O Si O Si O O O Si O O Si O Si Si O O O O O Si O O Si Si Si Si Si O O O O O O Si Si O O O Si Si Si Si O O O O O O Si Si O O O O O Hf O O Hf Hf O O O Hf Hf O Hf O Hf O O Hf O O O O O O O O O O Hf Hf O Hf O Hf Hf Hf O O Hf O O O O O O O O Hf O O O O O O Hf O O Hf O Hf Hf O Hf O Hf Hf Hf O O O O Y O O O O O Ta O Y Ta O", "tags": "011000001100101101111111010100100110011011101011111001101100001100000110122221121212221222111222221221211121111121112211121121211222111122212122111111111111", "positions_angstrom": [[5.218, 5.362, 7.928], [1.074, 6.415, 11.751], [7.344, 6.452, 9.23], [4.324, 3.213, 6.039], [1.137, 1.319, 5.855], [6.629, 0.207, 6.057], [0.399, 10.289, 8.009], [4.559, 6.758, 7.369], [1.349, 4.963, 9.442], [0.595, 0.374, 14.548], [2.836, 3.386, 5.397], [2.194, 7.564, 6.585], [0.812, 7.847, 9.713], [7.838, 1.337, 8.175], [1.065, 3.357, 9.084], [9.582, 5.837, 10.033], [4.456, 1.588, 6.168], [9.286, 9.458, 9.882], [5.329, 7.017, 11.212], [8.576, 1.732, 12.034], [5.154, 5.202, 9.51], [4.15, 10.07, 9.321], [3.122, 0.7, 9.775], [6.657, 4.046, 12.627], [0.028, 6.51, 5.436], [8.047, 0.205, 12.038], [10.154, 7.907, 7.59], [0.632, 6.264, 10.171], [5.563, 3.87, 5.163], [4.366, 4.037, 7.462], [9.922, 1.477, 14.459], [4.326, 9.26, 6.216], [7.028, 4.199, 5.865], [8.566, 5.391, 8.835], [9.388, 8.669, 12.577], [3.38, 8.829, 8.581], [7.637, 2.713, 6.073], [4.875, 9.569, 10.69], [5.152, 3.517, 12.513], [1.472, 2.885, 6.134], [5.68, 8.79, 13.181], [7.26, 8.512, 11.066], [5.74, 8.54, 11.564], [0.607, 7.782, 6.267], [1.861, 5.835, 13.072], [0.201, 0.11, 6.388], [8.593, 9.34, 11.34], [7.041, 5.014, 11.403], [9.91, 1.961, 12.915], [7.486, 2.684, 12.672], [2.849, 9.652, 14.047], [1.792, 2.91, 7.725], [9.182, 0.542, 6.076], [6.264, 5.972, 10.384], [8.613, 2.5, 9.032], [9.522, 5.233, 7.486], [7.864, 3.928, 9.056], [1.414, 2.484, 10.387], [10.381, 8.952, 8.822], [7.81, 1.194, 6.573], [5.103, 0.162, 6.609], [3.623, 8.076, 7.156], [10.086, 2.901, 8.562], [8.842, 2.002, 10.512], [5.194, 0.178, 8.217], [0.514, 9.245, 5.552], [6.644, 5.122, 7.16], [0.252, 3.848, 5.66], [9.777, 5.136, 5.899], [2.156, 1.164, 11.006], [9.863, 2.685, 15.54], [8.309, 4.967, 5.177], [-0.029, 4.766, 19.214], [5.345, 8.668, 21.041], [5.346, 5.95, 20.857], [1.848, 7.204, 22.439], [1.847, 5.95, 20.857], [2.811, 1.505, 17.305], [8.905, 5.84, 18.465], [5.343, 1.948, 22.43], [6.949, 9.741, 19.243], [3.593, 0.656, 22.795], [3.654, 9.819, 19.066], [7.094, 9.786, 21.327], [0.095, 4.541, 21.345], [1.842, 3.424, 21.048], [4.267, 8.223, 14.507], [7.092, 3.096, 22.864], [8.842, 1.949, 22.433], [8.845, 3.427, 21.052], [10.209, 8.282, 15.143], [1.816, 5.387, 18.563], [4.168, 1.596, 14.9], [7.094, 8.35, 22.861], [1.838, 0.7, 20.844], [8.849, 5.955, 20.863], [8.842, 0.702, 20.844], [1.847, 8.671, 21.041], [1.525, 9.752, 16.882], [0.093, 3.095, 22.866], [5.343, 0.698, 20.843], [2.702, 4.534, 12.702], [3.595, 4.538, 21.337], [1.997, 0.22, 18.62], [2.089, 7.163, 17.834], [5.382, 5.82, 18.813], [3.596, 8.352, 22.86], [2.444, 0.537, 15.4], [0.474, 7.88, 16.931], [7.423, 1.359, 16.412], [4.397, 4.12, 14.983], [7.709, 5.696, 16.721], [5.346, 7.202, 22.44], [0.028, 5.767, 16.937], [0.828, 5.429, 14.237], [5.506, 7.606, 18.139], [7.092, 0.654, 22.8], [3.598, 5.907, 22.812], [7.028, 4.915, 13.932], [0.179, 9.948, 19.165], [5.602, 1.159, 17.333], [3.596, 9.787, 21.323], [5.184, 4.574, 17.274], [2.246, 4.126, 17.056], [7.096, 5.907, 22.817], [2.698, 7.146, 13.592], [8.846, 8.673, 21.049], [8.723, 1.285, 17.827], [4.414, 2.761, 16.597], [5.345, 3.423, 21.046], [0.103, 5.908, 22.82], [1.842, 1.948, 22.432], [7.458, 9.696, 16.671], [5.352, 9.563, 17.892], [8.726, 9.968, 18.546], [7.191, 5.022, 19.204], [0.097, 9.789, 21.325], [0.09, 0.654, 22.8], [8.848, 7.206, 22.445], [0.791, 4.121, 15.691], [7.095, 4.541, 21.342], [3.041, 1.7, 12.269], [3.593, 3.096, 22.861], [0.1, 8.352, 22.859], [1.944, 2.71, 14.742], [1.061, 8.96, 13.009], [3.618, 4.888, 19.27], [9.326, 7.852, 18.116], [8.513, 0.64, 14.747], [6.573, 3.062, 15.874], [1.245, 10.429, 11.486], [3.597, 3.05, 13.511], [5.404, 6.744, 15.257], [8.276, 8.938, 14.634], [6.272, 5.094, 15.668], [4.39, 9.368, 16.113]]}, "run_times": ["melt and quench of 2 cells with the learned potential PET-MAD, 64 runs (156 atoms): 2,221 to 5,518 s each on 4 vCPUs (AMD EPYC, Intel Xeon).", "r²SCAN relaxation, 127 runs (156 atoms): 96 to 543 s each on 16 vCPUs (AMD EPYC, Intel Xeon).", "HSE06 single point, 4 runs (156 atoms): 345 to 803 s each on 16 vCPUs (AMD EPYC, Intel Xeon)."]}